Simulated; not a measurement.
{"formula": "Hf2OsH2", "space_group": "I4/mmm", "property": "Bader charges", "method": {"name": "r²SCAN, with Bader's analysis of the density", "program": "our DFT code", "known_error": "In our tests on over 100 crystals, our DFT code's and VASP's mean charges of an element differed by 0.01 e in the median, and by about 0.3 e at most, in perchlorates, where our DFT code's match a calculation with all the electrons."}, "notes": ["A Bader charge is not an oxidation state: in a salt it's usually smaller, and in an alloy it also counts how the atoms share the space.", "Our own script averages the atoms' charges, and gives any maximum of the density on a bond between two like atoms of a non-metal or metalloid to those atoms.", "Electrons between the atoms, as in an electride, count as an atom's unless the density has a maximum there.", "The values leave out spin–orbit coupling."], "structure": {"cell": {"a": 3.178, "c": 12.065}, "sites": [["Hf", "4e", 0, 0, 0.3618], ["Os", "2a", 0, 0, 0], ["H", "4d", 0, 0.5, 0.25]], "relaxed_in": "r²SCAN", "starting_structure": "a calculated one from the Alexandria database"}, "values": {"mean_charges_e": {"Hf": 1.71, "Os": -2.02, "H": -0.7}, "mean_basin_volumes_Å3": {"Hf": 12.7, "Os": 23.9, "H": 5.9}}, "ground_state": {"method": "r²SCAN", "program": "our DFT code", "energy_above_hull_meV_per_atom": 0, "magnetic_order": "none"}, "run_times": {"this_property": ["Our DFT code, r²SCAN single point with Bader charges (5 atoms, 1,600 k-points): 17 s on 4 vCPUs (Intel Xeon)."]}}